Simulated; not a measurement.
{"formula": "Ni2Pt", "space_group": "Pnma", "property": "magnetic ground state among collinear orders", "method": {"name": "r²SCAN", "program": "dft", "known_error": "On metals of V to Ni other than oxides and halides in our tests, it told rightly whether a magnet has a net moment or is an antiferromagnet in 82 of 96, made strong magnets' net moments 14% too large on average, and gave moments to 13 of 22 that have no magnetic order. Its competing phases and elements may have used any of our builds. Put on one zero, their energies agreed within 0.13 meV per atom in nine of ten, but about one magnetic run in fifty ended in another state."}, "notes": ["The moments are spins alone, and a site's is that within a sphere whose radius is about 0.4 of its atom's shortest bond.", "A label such as Ni1 counts that element's sites, in the structure's order.", "The values with spin–orbit coupling rest on a further run, with no atom moved and the spins started along c. All the others leave it out.", "Moments that are too large can reverse the polarisation's sign, as they do in iron.", "In our tests r²SCAN made most magnetic metals' net moments too large, a few by over half. A weak moment can be several times too large, and even a large one may not be real."], "caution": "Some of these results are doubtful; see the notes after them.", "structure": {"cell": {"a": 5.169, "b": 3.699, "c": 7.735}, "sites": [["Ni", "4c", 0.1139, 0.25, 0.2473], ["Ni", "4c", 0.1267, 0.25, 0.9173], ["Pt", "4c", 0.1376, 0.25, 0.5893]], "relaxed_in": "r²SCAN", "starting_structure": "a calculated one from the Alexandria database"}, "values": {"magnetic_order": "ferromagnetic", "kind_of_order_is_decided_in_this_method": true, "net_moment_μB_per_formula_unit": 2.07, "magnetisation_T": 0.65, "site_moments_μB": {"Ni1": 0.9, "Ni2": 0.95, "Pt": 0.37}, "spin_polarisation_at_fermi_level_percent": -79, "with_spin_orbit": {"sizes_of_spin_moments_μB": {"Ni": 0.92, "Pt": 0.37}, "net_spin_moment_μB_per_formula_unit": 2.05}, "without_it_on_the_same_k_points": {"sizes_of_spin_moments_μB": {"Ni": 0.94, "Pt": 0.37}, "net_spin_moment_μB_per_formula_unit": 2.09}, "list_of_orders": [{"order": "parallel spins", "energy_meV_per_magnetic_atom": 0}, {"order": "spins opposed in 1/3 of the Ni1–Ni2 pairs at 2.56 Å, none of the Ni1–Ni1 pairs at 2.59 Å and all of the Ni2–Ni2 pairs at 2.60 Å (0.1 μB on Pt)", "energy_meV_per_magnetic_atom": 79}, {"order": "spins opposed in 1/3 of the Ni1–Ni2 pairs at 2.56 Å, none of the Ni1–Ni1 pairs at 2.59 Å and half of the Ni2–Ni2 pairs at 2.60 Å (no moment on Pt)", "energy_meV_per_magnetic_atom": 80}]}, "ground_state": {"method": "r²SCAN", "program": "dft", "energy_above_hull_meV_per_atom": 6}, "notes_on_the_results": {"notes": ["By their coarse meshes of k-points, the list's energies can be several meV off.", "The polarisation is averaged over about 0.1 eV, and is negative since it favours the minority spin.", "This is the lowest state found from 33 collinear starts. The list's distances and energies, per Ni, are from rougher runs with fewer k-points, on the structure relaxed from parallel spins. With the two compared states relaxed and with the full k-points, the best other state (spins opposed in 1/3 of the Ni1–Ni2 pairs at 2.56 Å, none of Ni1–Ni1 at 2.59 Å and half of Ni2–Ni2 at 2.60 Å) lies 75 meV per Ni higher. The list leaves out further states, from +84 up."]}}